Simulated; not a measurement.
{"formula": "KPt2Se3", "space_group": "R-3m", "property": "band gap", "method": {"name": "HSE06, without phonons or spin–orbit coupling, but for the values that name the coupling", "program": "dft", "known_error": "In our tests on nine compounds of Pd, Pt or Ir without moments, none an oxide, fluoride or chloride, HSE06 missed the measured gap by 0.3 eV on average, either way."}, "notes": ["The change that spin–orbit coupling makes to the gap is from HSE06 made self-consistent with it.", "Coordinates of k are in the reciprocal axes of the conventional cell."], "values": {"band_gap_eV": 1.56, "gap_type": "direct", "valence_top_at": "zone-boundary point k = (0, 0.5, 1)", "conduction_bottom_at": "zone-boundary point k = (0, 0.5, 1)", "least_direct_gap_eV": 1.56, "band_gap_with_spin_orbit_eV": 1.44, "least_direct_gap_with_spin_orbit_eV": 1.44}, "structure": {"cell": {"a": 7.38, "c": 18.988}, "sites": [["K", "6c", 0, 0, 0.2008], ["Pt", "3a", 0, 0, 0], ["Pt", "9e", 0.5, 0, 0], ["Se", "18h", 0.1626, 0.8374, 0.6003]], "relaxed_in": "r²SCAN+rVV10", "starting_structure": "a calculated one from the Materials Project"}, "ground_state": {"method": "r²SCAN+rVV10", "program": "dft", "energy_above_hull_meV_per_atom": 0, "band_gap_eV": 1.02, "band_gap_with_spin_orbit_eV": 0.89, "magnetic_order": "none"}, "run_times": {"this_property": ["HSE06 single point, 2 runs (12 atoms): 10 s (16 k-points) and 24 s (4×4×4 k-mesh) on 16 vCPUs (AMD EPYC).", "HSE06+SOC single point (12 atoms, 16 k-points): 1.8 min on 16 vCPUs (Intel Xeon).", "Together these used 38 vCPU-minutes."]}}